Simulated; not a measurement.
{"formula": "FeCo14Ir", "space_group": "Amm2", "property": "Bader charges", "method": {"name": "r²SCAN, with Bader's analysis of the density", "program": "our DFT code", "known_error": "In our tests on over 100 crystals, our DFT code's and VASP's mean charges of an element differed by 0.01 e in the median, and by about 0.3 e at most, in perchlorates, where our DFT code's match a calculation with all the electrons."}, "notes": ["Sites are numbered by element in the order of the structure's list, and are given only where an element's atoms differ by 0.05 e or more.", "A Bader charge is not an oxidation state: in a salt it's usually smaller, and in an alloy it also counts how the atoms share the space.", "Our own script averages the atoms' charges, and gives any maximum of the density on a bond between two like atoms of a non-metal or metalloid to those atoms.", "Electrons between the atoms, as in an electride, count as an atom's unless the density has a maximum there.", "The values leave out spin–orbit coupling.", "The remaining notes are on the crystal's structure and ground state.", "r²SCAN puts the magnetic metals Cr, Fe and Co too low in energy beside many of their compounds, so one that has been made can seem unstable, most of all where that element is among its competing phases.", "r²SCAN can give a metal moments that are too large, or that the real one lacks, and can choose the wrong order."], "structure": {"cell": {"a": 8.162, "b": 5.018, "c": 8.667}, "sites": [["Fe", "2a", 0, 0, 0], ["Co", "2b", 0.5, 0, 0.1646], ["Co", "2b", 0.5, 0, 0.6662], ["Co", "4c", 0.2518, 0, 0.8289], ["Co", "4c", 0.2498, 0, 0.3281], ["Co", "4d", 0, 0.2492, 0.25], ["Co", "4e", 0.5, 0.2492, 0.914], ["Co", "8f", 0.2591, 0.2507, 0.0823], ["Ir", "2a", 0, 0, 0.5008]], "relaxed_in": "r²SCAN", "starting_structure": "a calculated one from the Alexandria database"}, "values": {"mean_charges_e": {"Fe": 0.44, "Co": 0.03, "Ir": -0.9}, "charges_of_unlike_sites_e": {"Co1": -0.01, "Co2": 0.01, "Co3": 0.0, "Co4": 0.05, "Co5": 0.09, "Co6": 0.03, "Co7": 0.03}, "mean_basin_volumes_Å3": {"Fe": 10.1, "Co": 10.8, "Ir": 16.5}}, "ground_state": {"method": "r²SCAN", "program": "our DFT code", "energy_above_hull_meV_per_atom": 42, "magnetic_order": "ferromagnetic"}, "run_times": {"this_property": ["Our DFT code, r²SCAN single point with Bader charges (16 atoms, 1,200 k-points, spin-polarised): 12 min on 16 vCPUs (Intel Xeon)."]}}